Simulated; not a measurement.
{"formula": "IrBiSb", "space_group": "P2_1/c", "property": "relaxed structure and formation energy", "method": {"name": "r²SCAN", "program": "dft", "known_error": "On compounds other than oxides and halides in our tests, it missed measured formation enthalpies by 0.06 eV per atom and volumes by 1.6% on average. Its competing phases and elements may have used any of our builds. Put on one zero, their energies agreed within 0.13 meV per atom in nine of ten, but about one magnetic run in fifty ended in another state."}, "notes": ["A learned potential took the relaxation's first steps, and DFT finished it. No distortion of lower symmetry was looked for, except any that an order of spins or orbitals brings, so the crystal may be unstable against one.", "The values with spin–orbit coupling rest on a further run, with no atom moved. All the others leave it out. In our tests on four compounds of Pb, formation energies lay 0.12 eV per atom below measured enthalpies on average without the coupling, and 0.03 below with it.", "The hull is built from a list of measured and predicted phases of these elements, in the same method. Most of those were relaxed by a learned potential and then loosely by DFT, which in a few left the potential's cell as it was.", "In our tests the cohesive energies of 22 transition metals missed by 0.4 eV per atom on average, and a compound carries its elements' errors in proportion.", "Without spin–orbit coupling, which lowers free atoms of Tl, Pb, Bi and Po, the cohesive energy is too high.", "The formation energy is relative to fcc Ir, rhombohedral Bi and rhombohedral Sb.", "Our list of phases has no other structure of this formula, so none was compared.", "Without spin–orbit coupling, the gap in r²SCAN of a compound of Pb, Bi or Po can be far wider than the real one, as it is in PbTe and Bi₂Te₃."], "caution": "Some of these results are doubtful; see the notes after them.", "values": {"formation_energy_eV_per_atom": -0.263, "energy_above_hull_meV_per_atom": 0, "cohesive_energy_eV_per_atom": 4.25, "band_gap_eV": 0.07, "gap_is_direct": false, "least_direct_gap_eV": 0.41, "density_g_per_cm3": 12.19, "volume_Å3_per_atom": 23.74, "magnetic_order": "none", "formation_energy_with_spin_orbit_eV_per_atom": -0.213, "band_gap_with_spin_orbit_eV": 0.1, "least_direct_gap_with_spin_orbit_eV": 0.41, "dimensions_of_bonding": 3, "is_polar": false, "nearest_neighbours_Å": {"Ir–Sb": 2.61, "Ir–Bi": 2.79}, "neighbours": {"Ir": "3 Sb (2 at 2.61 and 1 at 2.62 Å), 3 Bi (1 at 2.79 and 2 at 2.80 Å) and 1 Ir at 3.13 Å", "Bi": "3 Ir (1 at 2.79 and 2 at 2.80 Å) and 1 Sb at 2.96 Å", "Sb": "3 Ir (2 at 2.61 and 1 at 2.62 Å) and 1 Bi at 2.96 Å"}, "shortest_distances_of_other_pairs_Å": {"Bi–Bi": 3.67, "Sb–Sb": 3.75}, "lowest_mixture_of_other_formulas": [{"formula": "IrBi2", "space_group": "P2_1/c", "share_of_atoms": 0.5, "formation_energy_eV_per_atom": -0.058, "structure_is_from": "the Materials Project"}, {"formula": "IrSb2", "space_group": "P2_1/c", "share_of_atoms": 0.5, "formation_energy_eV_per_atom": -0.434, "structure_is_from": "the Materials Project"}], "energy_above_that_mixture_meV_per_atom": -17}, "structure": {"cell": {"a": 6.804, "b": 6.716, "c": 6.877, "beta": 114.97}, "sites": [["Ir", "4e", 0.2182, 0.0074, 0.2076], ["Bi", "4e", 0.351, 0.6362, 0.1263], ["Sb", "4e", 0.1524, 0.1391, 0.8278]], "relaxed_in": "r²SCAN", "before_relaxation": {"source": "a calculated one, made by putting other elements into a structure from the Materials Project or the Crystallography Open Database and relaxing it with the learned potential PET-OMat", "space_group": "P2_1/c", "cell": {"a": 6.862, "b": 6.767, "c": 6.928, "beta": 115.25}, "sites": [["Ir", "4e", 0.2156, 0.0061, 0.2051], ["Bi", "4e", 0.3531, 0.6356, 0.1262], ["Sb", "4e", 0.1515, 0.1411, 0.8268]]}}, "notes_on_the_results": {"notes": ["With a gap as narrow as this crystal's, r²SCAN can put the wrong valley lowest, as it does in Ge.", "The relaxed crystal is itself among the listed phases, one from Alexandria.", "No moments survive from a start with parallel spins.", "The band gap is indirect, from a point near k = (0.41, 0, −0.27) to the zone-boundary point k = (0.5, 0.5, −0.5). The least direct gap lies at a point near k = (0.55, 0.48, −0.45). Here k is in the reciprocal axes of the conventional cell.", "Spin–orbit coupling changes the gap by at most a third, and on average narrows the direct gaps by under a third of the least one, so the bands are taken not to be inverted by it."]}, "run_times": {"relaxation_and_ground_state": ["The learned potential PET-MAD, first guess at the structure, which DFT may not use (12 atoms): 12 s on 4 vCPUs (Intel Xeon).", "r²SCAN single point, 3 runs (12 atoms): from 12 s (48 k-points) to 19 s (36 k-points, spin-polarised) on 4 vCPUs (AMD EPYC), summing to 49 s.", "r²SCAN single point, 2 runs (12 atoms): 11 s (192 k-points) and 15 s (300 k-points) on 16 vCPUs (AMD EPYC).", "r²SCAN relaxation (12 atoms, 72 k-points, 7 steps): 14 s on 16 vCPUs (AMD EPYC).", "r²SCAN single point with band energies, 6 runs (12 atoms, 96 k-points): from 6 s (bands at 41 k-points) to 15 s (bands at 151 k-points) on 16 vCPUs (AMD EPYC), summing to 65 s.", "r²SCAN+SOC single point with band energies, 2 runs (12 atoms, 48 k-points): 13 s (with a search for the band edges over many further k-points) and 14 s (bands at 16 k-points) on 16 vCPUs (AMD EPYC).", "Together these used 39 vCPU-minutes."]}}